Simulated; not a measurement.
{"formula": "CsOH·3H2O", "space_group": "P2_1/c", "property": "point defect", "of": {"defect": "interstitial O"}, "method": {"name": "r²SCAN+rVV10 supercell at one k-point, searched from several starting structures in PBEsol, corrected for its size, and set against HSE06's band edges", "program": "VASP 6.6.1, with our DFT code for the band edges and the permittivity, and pydefect 0.10.1 for the correction"}, "notes": ["Charges from +4 to −2 were calculated, in a supercell of 96 atoms whose images lie 10.4 Å apart. There, at one mean-value k-point, away from Γ, VASP relaxed 27 defect structures with PBEsol, and then, with r²SCAN+rVV10, the best at each charge that the defect held. A relaxation stops, often at its first step in the second functional, once it is predicted to gain under 4 meV more in the first or 8 meV in the second, and that gain is counted. One that runs out of steps may have up to 50 meV left. The size correction (after Kumagai and Oba) uses a static permittivity of 6.7 to 7.7 by axis.", "Each charge's spin was chosen at a k-point that splits degenerate levels, and in PBEsol unless another came close there, so a higher one may be the true one. Only its likeliest places were calculated, so a lower one may have been missed. Only the nearest neighbours are listed, so longer bonds may be left out.", "The remaining notes are on the crystal's structure and ground state.", "The gap in r²SCAN+rVV10 is typically 20 to 30% too narrow, by our tests."], "caution": "Some of these results are doubtful; see the notes after them.", "values": {"stable_charges": null, "transition_levels": null, "formation_energy_with_fermi_level_at_valence_band_top_eV": null, "formation_energy_with_fermi_level_in_mid_gap_eV": null}, "structure": {"cell": {"a": 8.597, "b": 5.923, "c": 12.125, "beta": 127.78}, "sites": [["Cs", "4e", 0.1822, 0.1578, 0.2428], ["O", "4e", 0.002, 0.7067, 0.0973], ["O", "4e", 0.2696, 0.6281, 0.4361], ["O", "4e", 0.3042, 0.5345, 0.111], ["O", "4e", 0.4957, 0.1831, 0.1369], ["H", "4e", 0.1129, 0.1207, 0.4807], ["H", "4e", 0.1152, 0.6448, 0.1048], ["H", "4e", 0.3013, 0.6491, 0.0518], ["H", "4e", 0.3419, 0.5129, 0.5102], ["H", "4e", 0.3532, 0.6577, 0.4073], ["H", "4e", 0.4294, 0.6295, 0.263], ["H", "4e", 0.4235, 0.1724, 0.6268]], "relaxed_in": "r²SCAN+rVV10", "starting_structure": "a measured one from the Crystallography Open Database"}, "ground_state": {"method": "r²SCAN+rVV10", "program": "our DFT code", "energy_above_hull_meV_per_atom": 0, "magnetic_order": "none"}, "notes_on_the_results": {"notes": ["The band edges are HSE06's, by our DFT code, 6.5 eV apart. Aligned by the mean electrostatic potential, HSE06's valence-band top lies 0.78 eV below r²SCAN+rVV10's, and its conduction-band bottom 0.38 eV above r²SCAN+rVV10's, whose gap is 5.35 eV with the supercell's settings. Unless it is said below, a deep level stays put while those edges move, so its depth changes by that edge's shift.", "The defect's levels aren't settled, since at a charge of +4 a run didn't finish or didn't settle.", "The study goes on without counting those runs of the defect, so none of the numbers below is settled. As the Fermi level rises through the gap, the defect's charge goes from +4 to +3, then +1, then 0, then −2. (+4/+3) lies 0.58 eV above the valence-band top and 5.93 eV below the conduction-band bottom. (+3/+1) lies 1.22 eV above the valence-band top and 5.29 eV below the conduction-band bottom. It takes more than one electron at once, but there the charge +2 lies 0.02 eV higher, so near that a negative U isn't shown. (+1/0) lies 2.17 eV above the valence-band top and 4.34 eV below the conduction-band bottom. (0/−2) lies 3.29 eV above the valence-band top and 3.22 eV below the conduction-band bottom. It takes more than one electron at once (negative U), and there the charge −1 lies 0.54 eV higher.", "At a charge of −2, it has 1 H at 0.98 Å, and one O atom has moved 1.3 Å away from it. At a charge of 0, it has 1 H at 1.04 Å, and one O atom has moved 0.8 Å away from it. At a charge of +1, with one unpaired electron and 97% of the atoms' spin on two O, it has 1 O at 1.37 Å and 1 H at 1.56 Å, and 2 H atoms have moved 0.8 to 0.9 Å away from it. At a charge of +3, with one unpaired electron and 96% of the atoms' spin on three O, it has 2 O at 1.34 to 1.37 Å, and one H atom has moved 1.0 Å away from it. At a charge of +4, it has 2 O at 1.41 to 1.57 Å, and one O atom has moved 1.9 Å off its site.", "Formation energy, not settled: 2.04 eV with the Fermi level in mid-gap (−3.14 eV at the valence-band top and −4.40 eV at the conduction-band bottom), under the conditions of growth that favour the defect most, with a chemical potential, counted from the element at 0 K, of −1.10 eV for O, in equilibrium with O₂ gas at 1000 K and 1 bar. Under the conditions that favour it least, it costs 0.77 eV more. Where the energy is below zero, the defect would form until it had moved the Fermi level.", "At a charge of +1 the defect can capture an electron from the conduction-band bottom, which frees 4.34 eV. Its luminescence isn't settled, since its levels aren't, so these numbers are only for information. The atoms then move, by 4.0 amu^½ Å in mass-weighted distance, and give 2.40 eV to phonons, so the emission peaks at 1.94 eV. Of that relaxation, 0.59 eV is the correction for the cell's size, mostly for the ions' polarisation beyond it. The motion and its forces are only those within the cell. By the forces that set off that motion, the phonons' mean energy is 139 meV, and so the Huang–Rhys factor is 17. That makes the band 1.36 eV wide at half its height in the cold, and 1.37 eV at 300 K. The two states' parabolas cross 0.39 eV up, which is the classical barrier to capture without light. Any error in HSE06's gap passes into these energies.", "At a charge of +4 at least one starting structure didn't settle, or rearranged the whole cell, and is left out.", "The remaining notes are on the crystal's structure and ground state.", "Its volume ends 6% smaller than in the measured structure from which it began. The calculation leaves out thermal and zero-point expansion."], "on_the_method": {"known_error": "This sort of defect wasn't checked systematically, but donors' levels deeper than 0.1 eV were 0.4 eV from measured ones on average, and anion vacancies' 0.6 eV; formation energies were 0.5 eV off for Schottky and Frenkel pairs, nearly all in halides, and a like calculation of neutral oxygen vacancies was 0.8 eV off."}}, "run_times": {"this_property": ["Our DFT code, r²SCAN single point, 2 runs (48 atoms): 7 s (24 k-points) and 13 s (80 k-points) on 16 vCPUs (AMD EPYC).", "Our DFT code, r²SCAN single point with band energies, 2 runs (48 atoms, 24 k-points): 8 s (bands at 21 k-points) and 16 s (bands at 72 k-points) on 16 vCPUs (AMD EPYC).", "Our DFT code, HSE06 single point with band energies (48 atoms, 12 k-points, bands at 2 k-points): 1.9 min on 16 vCPUs (AMD EPYC).", "Our DFT code, r²SCAN single point with band energies (48 atoms, 48 k-points, bands at 4 k-points): 9 s on 16 vCPUs (AMD EPYC).", "Our DFT code, r²SCAN DFPT Γ-point phonons, permittivity and Born charges with their ground state (48 atoms, 24 k-points, further k-points of its own for the field's response): 74 s on 16 vCPUs (AMD EPYC).", "pydefect, finite-size charge corrections, 32 runs: 2 to 3 s each on 4 vCPUs, summing to 76 s.", "Its runs, timed or not, include those on the perfect crystal, and any on an element, but not those behind its hull of competing phases."]}}